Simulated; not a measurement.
{"reaction": "BiMe2(CF3) → BiMe2 + CF3", "what": "Loss of CF3 from dimethyl(trifluoromethyl)bismuth as a radical, in the gas", "ligands": {"Me": "methyl", "CF3": "trifluoromethyl"}, "about": "Each species is calculated as one uncharged molecule in vacuum, in its lowest form found, whatever its form in a real solid, liquid or vapour. Molecules are chosen to fill series, and some have never been made.", "series": ["Loss of CF3 from MMe2(CF3) as a radical, in the gas", "Loss of X from BiMe2X as a radical, in the gas", "Loss of CF3 from Bi(CF3)Z2 as a radical, in the gas"], "method": {"program": "The DFT code, in Gaussian basis sets, with all electrons and scalar relativity (X2C).", "structures": "Shapes, conformers and spins were searched with the learned potential OrbMol-v2. The lowest few of each spin were then relaxed in PBE0-D3(BJ), which also gave the harmonic vibrations. That used x2c-TZVPPall on C and H, and the energies' basis on other atoms.", "energies": "Single points on those structures, each with a search for lower electronic states, in x2c-TZVPPall (quadruple zeta from K on) with added diffuse functions, and with no counterpoise correction. Open shells are unrestricted, and so is a singlet where that lowers it. Each species has the spin that is lowest in ωB97M-V, which is the main method. ωB97M(2) is a double hybrid.", "CCSD(T)": "On restricted Hartree–Fock orbitals, in x2c-TZVPPall, plus MP2's change on going to x2c-QZVPPall with added diffuse functions. Hf to Hg instead have cc-pwCVTZ-PP and cc-pwCVQZ-PP, with core potentials. The valence is correlated, with any shells just under it, and the rest is frozen. It isn't extrapolated to a complete basis.", "thermal_terms": "An ideal gas at 1 bar, of rigid rotors with PBE0-D3(BJ)'s unscaled harmonic vibrations. The entropy of modes under about 100 cm⁻¹ is damped by Grimme's formula. Only one conformer counts, so entropies and free energies of floppy molecules are rough. All the methods share these terms, and the spin–orbit shift.", "charges_and_bond_orders": "Intrinsic charges and spin populations come from the DFT code's own form of intrinsic atomic orbitals, and bond orders are Wiberg–Mayer indices in similar orbitals.", "spin_orbit_coupling": "Its shift is that of self-consistent two-component PBE0, in a triple-zeta basis with spin–orbit core potentials on heavy atoms. A light degenerate radical has its first-order lowering instead, and a free F, Cl or Br atom has its hydride's shift plus that lowering (an atom's from the DFT code's built-in PBE atom)."}, "check_against_measurements": "This reaction counts as unchecked, as the check had too few cases like it. On 36 measured main-group bond enthalpies (nearly all to H, halogens or alkyls, and none of them to Ga or In), ωB97M-V is off by a mean of 10 kJ/mol (3.1%), and passes the marks that were set beforehand.", "check_of_the_search": "Of 139 random reactions that were searched again, with 2.5 times the effort and other random starts, 0 of 263 species and 2 of 32 saddles came out over 4 kJ/mol lower. The largest fall in a barrier was 41 kJ/mol (13%). The reaction enthalpies moved by a mean of 0.1 kJ/mol (0.04%). That leaves out 1 whose repeat hadn't ended.", "products_less_reactants": {"enthalpy_at_298_K_kJ_per_mol": {"ωB97M-V": 227.5, "PBE0-D3(BJ)": 211.9, "r²SCAN-D4": 207.0, "ωB97M(2)": 227.5, "CCSD(T)": 225.0}, "agreement": "The 5 values agree on its sign. They span 20 kJ/mol, or 9% of ωB97M-V's.", "its_parts_kJ_per_mol": {"ωB97M-V electronic energy": 241.3, "spin–orbit shift": -8.2, "PBE0-D3(BJ) zero-point energy": -5.5, "heating to 298 K": -0.1}, "PBE0-D3(BJ)_entropy_at_298_K_J_per_mol_K": 171, "ωB97M-V_Gibbs_energy_at_1_bar_kJ_per_mol": {"298 K": 176, "500 K": 141, "700 K": 106}, "D3(BJ)_dispersion's_part_of_PBE0's_value_kJ_per_mol": 9.1}, "the_broken_bond_in_PBE0-D3(BJ)": {"ligand": "CF3", "distances_Å": {"Bi–C": 2.311}, "bond_order": 0.81, "relaxed_force_constant_N_per_m": 168, "ligand's_intrinsic_charge_e": -0.29, "ligand's_Bader_charge_e": -0.45, "electronic_energy_to_part_the_unrelaxed_fragments_kJ_per_mol": 248, "their_relaxation_afterwards_kJ_per_mol": {"the rest": -1, "the ligand": -22}}, "ceilings_on_the_rate": {"method": "A rough ceiling, as no path was searched: the equilibrium constant, times the rate at which the two products would rejoin if every collision of hard spheres 5 Å across did so, and at most kT/h. A barrier to rejoining, a change of spin or the need to line up makes the real rate lower, perhaps by powers of ten. It's the forward rate alone, in the high-pressure limit, so a small molecule at a reactor's pressure can be far slower, and a surface far faster. The rates aren't checked against measurements, and an error of 10 kJ/mol changes one 8-fold at 300 °C. The methods share their entropies, whose error can be tenfold too, and isn't in the spread.", "200 °C": {"log10_of_the_rate_per_s": {"ωB97M-V": -6.3, "PBE0-D3(BJ)": -4.6, "r²SCAN-D4": -4.1, "ωB97M(2)": -6.3, "CCSD(T)": -6.1}, "spread_across_methods_in_powers_of_ten": 2.3, "in_ωB97M-V": {"set_by": "the products' parting", "ΔH_kJ_per_mol": 225, "log10_of_the_prefactor_of_exp(−ΔH/RT)_per_s": 18.5}}, "300 °C": {"log10_of_the_rate_per_s": {"ωB97M-V": -2.0, "PBE0-D3(BJ)": -0.6, "r²SCAN-D4": -0.1, "ωB97M(2)": -2.0, "CCSD(T)": -1.8}, "spread_across_methods_in_powers_of_ten": 1.9, "in_ωB97M-V": {"set_by": "the products' parting", "ΔH_kJ_per_mol": 223, "log10_of_the_prefactor_of_exp(−ΔH/RT)_per_s": 18.4}}, "400 °C": {"log10_of_the_rate_per_s": {"ωB97M-V": 1.0, "PBE0-D3(BJ)": 2.3, "r²SCAN-D4": 2.6, "ωB97M(2)": 1.0, "CCSD(T)": 1.2}, "spread_across_methods_in_powers_of_ten": 1.6, "in_ωB97M-V": {"set_by": "the products' parting", "ΔH_kJ_per_mol": 222, "log10_of_the_prefactor_of_exp(−ΔH/RT)_per_s": 18.2}}}, "species": [{"species": "BiMe2(CF3)", "name": "dimethyl(trifluoromethyl)bismuth", "formula": "C3H6BiF3", "spin": "singlet", "starts_relaxed": {"by the learned potential": 16, "by DFT, until clearly higher": 2}, "in_PBE0-D3(BJ)": {"bonds_to_the_centre": [{"ligand": "Me", "count": 2, "distances_Å": {"Bi–C": 2.243}, "bond_order": 0.96, "relaxed_force_constant_N_per_m": 186, "ligand's_intrinsic_charge_e": -0.21}, {"ligand": "CF3", "count": 1, "distances_Å": {"Bi–C": 2.311}, "bond_order": 0.81, "relaxed_force_constant_N_per_m": 168, "ligand's_intrinsic_charge_e": -0.29}], "angles_degrees": {"C–Bi–C": [91, 93]}, "centre's_charge_e": {"intrinsic": 0.72, "Bader": 1.0}, "dipole_moment_D": 3.06, "highest_filled_level_eV": -7.31, "orbital_gap_eV": 6.54, "zero_point_energy_kJ_per_mol": 224.0, "entropy_at_298_K_J_per_mol_K": 426, "strongest_harmonic_infrared_bands_[cm⁻¹,km/mol]": [[486, 29], [759, 19], [1114, 420], [1133, 330], [3069, 18]], "atoms_Å": "Bi 0.000 0.000 0.000; C 0.137 0.365 2.209; H -0.074 -0.564 2.734; H 1.135 0.720 2.458; H -0.599 1.121 2.478; C -1.981 -1.038 0.165; H -1.935 -1.760 0.978; H -2.207 -1.541 -0.773; H -2.745 -0.290 0.373; F 2.440 -1.818 0.438; C 1.126 -2.008 0.207; F 1.034 -2.745 -0.917; F 0.669 -2.780 1.209"}}, {"species": "BiMe2", "name": "dimethylbismuth", "formula": "C2H6Bi", "spin": "doublet", "⟨S²⟩_in_ωB97M-V": 0.753, "starts_relaxed": {"by the learned potential": 16, "by DFT, until clearly higher": 1}, "in_PBE0-D3(BJ)": {"bonds_to_the_centre": [{"ligand": "Me", "count": 2, "distances_Å": {"Bi–C": 2.253}, "bond_order": 0.97, "relaxed_force_constant_N_per_m": 180, "ligand's_intrinsic_charge_e": -0.23}], "angles_degrees": {"C–Bi–C": [92]}, "centre's_charge_e": {"intrinsic": 0.46, "Bader": 0.62}, "centre's_intrinsic_spin_population": 1.03, "dipole_moment_D": 0.12, "highest_filled_level_eV": -5.34, "orbital_gap_eV": 3.03, "zero_point_energy_kJ_per_mol": 186.1, "entropy_at_298_K_J_per_mol_K": 333, "strongest_harmonic_infrared_bands_[cm⁻¹,km/mol]": [[478, 44], [803, 18], [1453, 11], [3060, 27], [3169, 14]], "atoms_Å": "Bi 0.000 0.000 0.000; C 0.480 -0.952 -1.985; H -0.381 -0.852 -2.646; H 0.712 -2.006 -1.841; H 1.336 -0.442 -2.425; C -0.292 2.024 -0.948; H -1.078 1.960 -1.699; H 0.639 2.332 -1.423; H -0.571 2.747 -0.183"}}, {"species": "CF3", "name": "trifluoromethyl radical", "formula": "CF3", "smiles": "F[C](F)F", "spin": "doublet", "⟨S²⟩_in_ωB97M-V": 0.752}], "run_times": ["search over shapes, conformers and spins, with the learned potential OrbMol-v2, 3 runs (4 to 13 atoms): 13 to 32 s each on 4 vCPUs (AMD EPYC).", "PBE0-D3(BJ) relaxations and vibrations, in the DFT code (13 atoms): 236 s on 8 vCPUs (AMD EPYC).", "single points in four functionals, with PBE0's charges and bond orders, in the DFT code (13 atoms): 107 s on 8 vCPUs (AMD EPYC).", "PBE0-D3(BJ) relaxations and vibrations, in the DFT code, 2 runs (4 to 9 atoms): 25 to 160 s each on 4 vCPUs (AMD EPYC).", "single points in four functionals, with PBE0's charges and bond orders, in the DFT code, 2 runs (4 to 9 atoms): 10 to 63 s each on 4 vCPUs (AMD EPYC).", "PBE0 single points without and with spin–orbit coupling, in the DFT code, 3 runs (4 to 13 atoms): 5 to 11 s each on 4 vCPUs (AMD EPYC).", "CCSD(T) in a triple-zeta basis, and MP2 in a quadruple-zeta one, in the DFT code, 2 runs (9 to 13 atoms): 61 to 157 s each on 16 vCPUs (AMD EPYC).", "CCSD(T) in a triple-zeta basis, and MP2 in a quadruple-zeta one, in the DFT code (4 atoms): 17 s on 4 vCPUs (AMD EPYC).", "PBE0-D3(BJ) single points of the two unrelaxed fragments, in the DFT code (9 atoms): 7 s on 4 vCPUs (AMD EPYC)."]}